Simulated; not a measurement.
{"formula": "LaPdBi", "space_group": "P6_3mc", "property": "electric field gradients and quadrupole couplings", "method": {"name": "r²SCAN+rVV10", "program": "our DFT code", "known_error": "In our tests on 74 crystals, 83 quadrupole couplings of various elements lay typically 10% from the measured ones, and within 25% four times in five, though small ones can be far off."}, "notes": ["The gradients are for atoms at rest. Vzz is the tensor's principal value of largest size. A coupling is the size of eQVzz/h, for the isotope's tabulated quadrupole moment Q (Stone, IAEA, INDC(NDS)-0833, 2021, and for Bi arXiv:2503.19488). The gradients are calculated with harder PAW data than usual, which can change the gradients at elements other than Bi by about a tenth.", "Spin–orbit coupling is left out, which can move the gradients at and beside Bi. In our tests it moved some heavy elements' by next to nothing, and Bi's in Bi₂Se₃ by over half.", "The gradient at Pd is what is left of large parts that cancel. In our repeats of gradients over 0.3 × 10²¹ V/m² that passed our other checks, our DFT code's and VASP's sizes differed by over a quarter at 3 of 36 sites of Pd and 12 of 55 of Pt."], "caution": "Some of these results are doubtful; see the notes after them.", "structure": {"cell": {"a": 4.741, "c": 8.004}, "sites": [["La", "2a", 0, 0, 0], ["Pd", "2b", "1/3", "2/3", 0.1846], ["Bi", "2b", "1/3", "2/3", 0.7687]], "relaxed_in": "r²SCAN+rVV10", "starting_structure": "a calculated one from the Alexandria database"}, "values": {"sites": {"La": {"Vzz_1e21_V_per_m2": 2.18, "asymmetry": 0.0, "isotope": "139La", "quadrupole_coupling_size_MHz": 10.8, "highest_NQR_line_MHz": 2.32}, "Pd": {"Vzz_1e21_V_per_m2": 3.87, "asymmetry": 0.0, "isotope": "105Pd", "quadrupole_coupling_size_MHz": 61.7, "highest_NQR_line_MHz": 18.5}, "Bi": {"Vzz_1e21_V_per_m2": 3.31, "asymmetry": 0.0, "Vzz_axis": "along c", "isotope": "209Bi", "quadrupole_coupling_size_MHz": 33.7, "highest_NQR_line_MHz": 5.62}}}, "ground_state": {"method": "r²SCAN+rVV10", "program": "our DFT code", "energy_above_hull_meV_per_atom": 44, "magnetic_order": "none"}, "notes_on_the_results": {"notes": ["By Löwdin's projections, Bi's p orbital along the axis of Vzz holds 1.24 electrons, and the two across it 1.23 each on average. These counts move charge from anions to cations, so they compare only between sites with like neighbours, and to about 0.03 electron. In our tests an imbalance of under 0.2 electron followed the gradient poorly.", "At La and Pd, a coarser mesh of k-points may change the gradient by up to a quarter, or by 0.04 × 10²¹ V/m² where it is small.", "The remaining notes are on the crystal's structure and ground state.", "The crystal lies 44 meV per atom above another structure of this formula, one from the Materials Project in space group F-43m."]}, "run_times": {"this_property": ["Our DFT code, r²SCAN+rVV10 single point with electric field gradients (6 atoms, 2,890 k-points, 800 eV cutoff): 2.6 min on 16 vCPUs (Intel Xeon).", "Our DFT code, r²SCAN+rVV10 single point with electric field gradients (6 atoms, 1,568 k-points, 800 eV cutoff): 4.2 min on 4 vCPUs (Intel Xeon).", "Our DFT code, r²SCAN+rVV10 single point (6 atoms, 726 k-points): 28 s on 4 vCPUs (Intel Xeon).", "Together these used 61 vCPU-minutes."]}}